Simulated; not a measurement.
{"formula": "Cs2Ge2S5", "space_group": "C2/c", "property": "spin–orbit splittings at the band edges", "method": {"name": "r²SCAN with spin–orbit coupling", "program": "dft", "known_error": "In our tests on 11 semiconductors with no atom heavier than tellurium, r²SCAN's split-off energies were typically 5% under the measured ones (in Carrier and Wei, arXiv:cond-mat/0403409), while its gaps are usually too narrow, and its spin splittings have had only one test against measurement (Sakano et al., arXiv:1205.3005)."}, "notes": ["The bands, and so the gap, were made self-consistent with spin–orbit coupling, with no atom moved.", "The crystal has an inversion, which with time reversal keeps every level twofold, so no band's spins are split.", "Coordinates of k are in the reciprocal axes of the conventional cell.", "The remaining notes are on the crystal's structure and ground state.", "The gap in r²SCAN+rVV10 is typically 20 to 30% too narrow, by our tests."], "values": {"r²SCAN_gap_without_the_coupling_eV": 2.99, "r²SCAN_gap_with_the_coupling_eV": 2.99, "valence_top_at": "near k = (0.08, 0, −0.33)", "conduction_bottom_at": "Γ", "valence_spin_splitting_meV": 0, "valence_spin_splitting_coefficient_α_eV_Å": 0, "conduction_spin_splitting_meV": 0, "conduction_spin_splitting_coefficient_α_eV_Å": 0}, "structure": {"cell": {"a": 15.642, "b": 15.832, "c": 9.477, "beta": 107.64}, "sites": [["Cs", "8f", 0.1349, 0.0695, 0.1443], ["Cs", "8f", 0.1524, 0.3635, 0.376], ["Ge", "8f", 0.0648, 0.2044, 0.6227], ["Ge", "8f", 0.1069, 0.3693, 0.9009], ["S", "4e", 0, 0.5488, 0.25], ["S", "4e", 0, 0.8817, 0.25], ["S", "8f", 0.0438, 0.2832, 0.0298], ["S", "8f", 0.1149, 0.1307, 0.4778], ["S", "8f", 0.1721, 0.2858, 0.7687], ["S", "8f", 0.2065, 0.443, 0.0524]], "relaxed_in": "r²SCAN+rVV10", "starting_structure": "a measured one from the Crystallography Open Database"}, "ground_state": {"method": "r²SCAN+rVV10", "program": "dft", "energy_above_hull_meV_per_atom": 0, "magnetic_order": "none"}, "notes_on_the_results": {"notes": ["Without the coupling, neither edge is a threefold level that lies clear of the other bands, so no split-off energy is given."]}, "run_times": {"this_property": ["r²SCAN single point, 2 runs (36 atoms): 9 s (12 k-points) and 17 s (36 k-points) on 16 vCPUs (AMD EPYC).", "r²SCAN single point with band energies, 2 runs (36 atoms, 12 k-points): 19 s (bands at 21 k-points) and 28 s (bands at 30 k-points) on 16 vCPUs (AMD EPYC).", "r²SCAN+SOC single point with band energies (36 atoms, 12 k-points, with a search for the band edges over many further k-points): 49 s on 16 vCPUs (AMD EPYC).", "Together these used 33 vCPU-minutes."]}}